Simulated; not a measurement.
{"formula": "NaSm3SiS7", "space_group": "P6_3", "property": "spontaneous polarisation and its reversal", "method": {"name": "r²SCAN, by the Berry phase along a path from a relaxed non-polar structure, at 0 K", "program": "Our DFT code, with our own scripts for that structure, the path, the branch and the barrier", "known_error": "The error of these figures isn't known, since our tests against measurement counted no such run."}, "notes": ["Of four far references that were found, DFT was given only the two that a learned potential, PET-OMat, chose after relaxing each itself. No value here is the potential's.", "References were sought only in the crystal's primitive cell. An antipolar order that needs a larger cell wasn't tried, and could lie far lower, even below the crystal.", "The search can miss a real ferroelectric, as in our tests it did NaNO₂, which reverses by turning its groups.", "The remaining notes are on the crystal's structure and ground state.", "Sm is calculated as trivalent, with its 4f electrons held in the core, so their moment and levels are left out. Its PAW file is pslibrary's, regenerated with an added f projector that was set by agreement with VASP.", "Sm's empty 4f level may really lie below the conduction band, and narrow the gap.", "The gap in r²SCAN is usually too narrow, unless a real 4f level lies inside it."], "caution": "Some of these results are doubtful; see the notes after them.", "structure": {"cell": {"a": 10.153, "c": 5.735}, "sites": [["Na", "2a", 0, 0, 0], ["Sm", "6c", 0.1255, 0.3609, 0.2697], ["Si", "2b", "1/3", "2/3", 0.8582], ["S", "2b", "1/3", "2/3", 0.4918], ["S", "6c", 0.0898, 0.2585, 0.7488], ["S", "6c", 0.1129, 0.5901, 0.0045]], "relaxed_in": "r²SCAN", "starting_structure": "a calculated one from the Materials Project"}, "values": {"spontaneous_polarisation_μC_per_cm2": null, "switching_barrier_upper_bound_meV_per_atom": null, "polar_well_depth_upper_bound_meV_per_atom": null, "ideal_switching_field_upper_bound_MV_per_cm": null}, "ground_state": {"method": "r²SCAN", "program": "our DFT code", "energy_above_hull_meV_per_atom": 24, "magnetic_order_without_4f_moments": "none"}, "notes_on_the_results": {"notes": ["This run failed a check, so its figures are only in these notes, as calculated, and aren't given as values. The route that was found is so long and so high that it says little of the crystal's own polarisation.", "The polarisation came out as 50.4 μC/cm², along −c. The polarisation is the change from the reference, a non-polar structure halfway to the reversed crystal, on the one branch that the Berry phase follows over 11 points of a path from there to the crystal, which are interpolated and not relaxed. It is the charge that this route carries, and one that moves other atoms, or turns whole molecules, can give another size or the opposite sign.", "Relaxed with its symmetry held, the reference has space group P6_3/m, and came out 203 meV per atom above the crystal.", "With its own axes and origin, it has a = 11.502 Å and c = 4.807 Å, with Na at 2b (0, 0, 0), Sm at 6h (0.386, 0.0919, 0.25), Si at 2c (1/3, 2/3, 0.25), S at 2d (2/3, 1/3, 0.25), S at 6h (0.1228, 0.5753, 0.25) and S at 6h (0.2494, 0.2233, 0.25).", "From the reference to the crystal, the crystal's sites move along the polarisation by Na +0.82, Sm +0.71, Si +0.20, S1 −0.57, S2 +0.83 and S3 −0.64 Å, measured from the mean of the S atoms. The largest shift in any direction is 1.33 Å, of S.", "Barrier to reversal: at most 237 meV per atom, at 57% of the way from the crystal to the reference. The points between the two are interpolated and not relaxed, so the hump may be far smaller or absent on a better path, and another route could be easier. Without the hump, the barrier would be the reference's own height.", "Ideal switching field: at most 183 MV/cm, from the path's steepest slope of the energy against the polarisation, with the whole crystal turning over at once. Real crystals switch at far lower fields, by moving the walls between domains, if they don't break down first.", "The path has a gap at every point that was calculated, and the reference's is 2.39 eV.", "Another reference, in space group P-1, lies 293 meV per atom above the crystal. It gives no polarisation, since it has no gap, or one under 0.15 eV, in r²SCAN (whose gaps are usually too narrow).", "The search found only far references, which take a large shear, or a shift of over 1.2 Å for some atom or 0.56 Å as a root mean square. A real crystal may well not switch by so long a route."]}, "run_times": {"this_property": ["The learned potential PET-OMat, screening of polarisation-switching paths (24 atoms, 4 paths): 24 s on 4 vCPUs (AMD EPYC).", "Our DFT code, r²SCAN relaxation, 4 runs (24 atoms): from 6 s (20 k-points, 2 steps) to 40 s (24 k-points, 17 steps) on 16 vCPUs (AMD EPYC), summing to 1.8 min.", "Our DFT code, r²SCAN single point, 2 runs (24 atoms): 11 s (128 k-points) and 40 s (200 k-points) on 16 vCPUs.", "Our DFT code, r²SCAN single point with band energies, 6 runs (24 atoms): from 5 s (20 k-points, bands at 14 k-points) to 37 s (96 k-points, bands at 281 k-points) on 16 vCPUs (AMD EPYC), summing to 1.7 min.", "Our DFT code, r²SCAN single point with band energies (24 atoms, 20 k-points, bands at 3 k-points): 21 s on 4 vCPUs (Intel Xeon).", "Our DFT code, r²SCAN single point with Berry-phase polarisation, 11 runs (24 atoms, 63 k-points): 22 to 31 s each on 4 vCPUs, summing to 5.0 min.", "Together these used 93 vCPU-minutes."]}}